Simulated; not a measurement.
{"step": "CHCHC* → CHC* + CH*", "face": "D0₂₃-ZrAl₃(110)", "about": "Part of a network of reactions for the thermal atomic layer deposition of ZrAl3 on itself. The slab was cut from the crystal at rev-vdW-DF2's lattice (a = 4.007, c = 17.296 Å), and is 8.6 Å thick, with its lowest 57% of atoms held and Al outermost. In rev-vdW-DF2 it had the lowest surface energy of 26 endings of 5 low-index faces that aren't polar, each in its smallest cell, at chemical potentials midway between those of the film's equilibria with its two neighbouring solids. In rev-vdW-DF2's tests of this slab with Cl, CO and an adatom, a finer k-mesh than the energies' moved an energy of adsorption by up to 0.03 eV (1.9%), a wider cell (where the site was the same) by 0.01 eV (0.7%), and more held layers by 0.05 eV (3.6%), where the percentages are of those energies' mean size. The film is taken to be this form of the crystal, though it may grow in another, or be amorphous.", "method": "Plane-wave PAW DFT in our DFT code. rev-vdW-DF2 made the structures and vibrations, from starts that learned potentials proposed, and r²SCAN+rVV10, optB88-vdW and RPBE are single points on those structures. optB88-vdW is close kin to rev-vdW-DF2, so their agreement shows little, and RPBE has no dispersion, so it binds large fragments too weakly. A star marks what is adsorbed. Each fragment is alone in its cell on a clean face, where a film that grows is crowded and rough. Energies are electronic, with no zero-point energy unless they say so. The slab is Al66Zr18, with its lowest 48 atoms held, in a cell of 1.47 nm² by 25 Å, with a dipole correction. Its k-mesh is 2×2 shifted for structures and 3×3 shifted for energies, which are extrapolated from a Gaussian smearing of 0.2 eV. Each energy had a search for lower electronic states. rev-vdW-DF2's also tested for a magnet, and the other methods have spin only where it found one. Wavenumbers are with the slab held still, so by the reduced mass the stretch of a bond to one of its atoms is too low, by up to about half where that atom is much the lighter. Reactants and products are each at their lowest found, and apart, from runs that aren't among those timed here. Atoms count as bonded within 1.22 times the sum of their covalent radii plus 0.1 Å, and hollows of different stacking aren't told apart.", "search": "The learned potential PET-MAD began 18 scans and 40 guesses with the bonds half made, and refined the lowest, which it also tried at 24 other places. Another learned potential climbed from 32 copies of the lowest tops. DFT tried 2 of the lowest paths, and a lower one may exist. Moves between sites and conformers are taken to be faster than the step. One calculator jumped between all these structures, which is the likely cause of any warning on its trajectory's energy.", "known_errors": ["Against 15 barriers of small molecules on Ru, Rh, Ir and NiAl, derived from measurements (three are those of functionals that match molecular beams, one of them RPBE), the mean absolute error was 0.41 eV (46% of the mean size) in rev-vdW-DF2, 0.50 (55%) in r²SCAN+rVV10, 0.35 (39%) in optB88-vdW and 0.16 (18%) in RPBE. On average rev-vdW-DF2 put the 7 from the gas 0.56 eV (77%) too low, the 5 splittings on the surface 0.29 eV (31%) too low and the 3 recombinations 0.28 eV (22%) too high. In rev-vdW-DF2, 29 differences between them of over 0.2 eV (0.87 on average) were 58% off, and 86% had the right sign. So rev-vdW-DF2 missed our pass mark (0.2 eV and 25%, with differences under 50% off and 85% right in sign). RPBE met it. Trends between faces are barely tested. No measured case had a halogen, a precursor or a large ligand, or was on Mo or a silicide.", "A random 162 steps were searched again on PET-MAD alone, about three times as hard and from another seed. In rev-vdW-DF2 its top was over 0.1 eV lower (about 14% of a typical barrier) in 24, and that much higher in 11. Only 10 of the lower ones were converged saddles that lead to the products, and those were at most 0.5 eV lower.", "As a test of the program alone, VASP made r²SCAN+rVV10 single points on the same structures for 1099 steps of smaller fragments without spin. Its barriers differed from our DFT code's by a mean 0.004 eV (0.6% of their mean size), and by at most 0.03."], "outcome": "The top is a saddle that was converged on DFT's forces, with a negative curvature along its mode. DFT relaxations from its two sides gave the structures before and after it. Those could stop at 0.05 eV/Å, so either may be a shelf and no true minimum.", "top_above_the_reactants_eV": {"rev-vdW-DF2": 1.36, "r²SCAN+rVV10": 1.34, "optB88-vdW": 1.32, "RPBE": 1.45, "range": "0.13 eV, 10% of their mean size (0.04 eV without RPBE)"}, "reaction_energy_eV": {"rev-vdW-DF2": 0.54, "r²SCAN+rVV10": 0.48, "optB88-vdW": 0.48, "RPBE": 0.64, "range": "0.16 eV, 30% of their mean size (0.06 eV without RPBE)", "signs": "agree"}, "rates": {"about": "By transition-state theory, at kT/h over the highest in free energy of the top and the two sides, with no tunnelling, diffusion or count of equivalent paths. Where two fragments meet, a constant is per site, and is to be multiplied by both coverages. The adsorbate's atoms vibrate harmonically on a rigid slab, with imaginary modes and those under 50 cm⁻¹ raised to that, which understates the entropy of what is loosely bound.", "°C": [200, 300, 400], "forward": {"rev-vdW-DF2_zero_point_change_to_the_top_eV": -0.1, "rev-vdW-DF2_prefactor_over_the_top_at_300_°C_per_s": "9.4e+12", "log10_rate_constant_per_s": {"rev-vdW-DF2": [-0.5, 1.9, 3.6], "r²SCAN+rVV10": [-0.3, 2.0, 3.7], "optB88-vdW": [-0.2, 2.2, 3.9], "RPBE": [-1.5, 1.1, 2.9], "range": [1.3, 1.1, 1.0], "range_without_RPBE": [0.3, 0.3, 0.3]}}, "backward": {"rev-vdW-DF2_zero_point_change_to_the_top_eV": 0.01, "rev-vdW-DF2_prefactor_over_the_top_at_300_°C_per_s": "5.0e+12", "log10_rate_constant_per_s": {"rev-vdW-DF2": [3.9, 5.4, 6.5], "r²SCAN+rVV10": [3.4, 5.1, 6.2], "optB88-vdW": [3.6, 5.2, 6.3], "RPBE": [3.9, 5.5, 6.5], "range": [0.5, 0.4, 0.3], "range_without_RPBE": [0.5, 0.3, 0.3]}}}, "in_rev-vdW-DF2": {"apart": {"CHCHC*": "C to 3 Al and 1 Zr; C to 1 Al; C to 2 Al", "CH*": "C to 2 Al and 2 Zr", "CHC*": "C to 3 Al and 1 Zr; C to 2 Al"}, "along_the_path": {"before": {"eV_against_the_top_on_the_structures_mesh": -1.16, "parting_C2–C4_Å": 1.44, "bonded": "C to 2 Al and 1 Zr (×2); C to 1 Zr"}, "top": {"eV_against_the_top_on_the_structures_mesh": 0.0, "parting_C2–C4_Å": 2.09, "bonded": "C to 2 Al and 1 Zr (×2); C to 1 Al and 1 Zr"}, "after": {"eV_against_the_top_on_the_structures_mesh": -0.45, "parting_C2–C4_Å": 3.19, "bonded": "C to 2 Al and 1 Zr; C to 1 Al and 1 Zr; C to 2 Al and 2 Zr"}}, "at_the_top": {"bonds_to_the_slab_Å": {"C1–Al(s)": [1.93, 2.06], "C1–Zr(s)": [2.53], "C2–Zr(s)": [2.4], "C2–Al(s)": [2.43], "C4–Al(s)": [1.96, 1.96], "C4–Zr(s)": [2.49]}, "own_bonds_Å": {"C1–C2": 1.33, "C2–H3": 1.09, "C4–H5": 1.1}, "bader_charge_e": -3.2, "bader_charges_e": {"C1": -1.32, "C2": -0.36, "H3": 0.09, "C4": -1.66, "H5": 0.05}, "work_function_eV": {"clean": 4.21, "with_it": 4.12}, "d_band_centre_of_the_bonded_atoms_when_clean_eV": 1.24, "largest_move_of_a_slab_atom_Å": 0.34, "wavenumbers_cm-1": "367i 225 249 385 403 430 449 617 662 696 761 1007 1427 2964 3066", "structure_Å": "C1 0.00 0.00 0.70; C2 -1.29 0.21 0.96; H3 -2.01 -0.19 1.67; C4 -2.24 2.06 0.69; H5 -2.24 2.14 1.80; Zr(s) -1.17 1.02 -1.30; Al(s) 1.64 0.52 -0.18; Al(s) -0.52 -1.77 -0.21; Al(s) -1.32 3.64 0.00; Al(s) -3.86 1.21 0.00"}}, "run_times": ["a search for a fragment's poses with the learned potential PET-MAD (89 atoms): 385 s on 16 vCPUs (AMD EPYC).", "a search for a step's saddles with the learned potential PET-MAD (89 atoms): 587 s on 16 vCPUs (Intel Xeon).", "rev-vdW-DF2 search for a saddle and its ends in our DFT code, with the learned potential PET-MAD choosing the steps (89 atoms): 525 s on 16 vCPUs (Intel Xeon).", "rev-vdW-DF2 relaxation of a slab in our DFT code (84 atoms): 34 s on 16 vCPUs (Intel Xeon).", "rev-vdW-DF2 single point on a slab in our DFT code, with a search for lower electronic states, 3 runs (84 to 89 atoms): 63 to 272 s each on 16 vCPUs (AMD EPYC, Intel Xeon).", "r²SCAN+rVV10 single point on a slab in our DFT code, with a search for lower electronic states, 2 runs (84 to 89 atoms): 99 to 228 s each on 16 vCPUs (AMD EPYC).", "optB88-vdW single point on a slab in our DFT code, with a search for lower electronic states, 2 runs (84 to 89 atoms): 56 to 76 s each on 16 vCPUs (AMD EPYC).", "RPBE single point on a slab in our DFT code, with a search for lower electronic states, 2 runs (84 to 89 atoms): 31 to 45 s each on 16 vCPUs (AMD EPYC, Intel Xeon).", "searches for saddles and their ends with a learned potential, and not DFT (89 atoms): 25 s on one shared H100.", "rev-vdW-DF2 force constants of an adsorbate by finite differences in our DFT code (89 atoms): 275 s on 16 vCPUs (AMD EPYC)."]}